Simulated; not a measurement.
{"formula": "C13H13AgN2O2S", "space_group": "P-1", "property": "band gap", "method": {"name": "HSE06, without phonons or spin–orbit coupling, but for the values that name the coupling", "program": "dft", "known_error": "In our tests on 80 compounds of Cu or Ag, HSE06 missed the measured gap by 0.35 eV on average, and was usually too narrow."}, "notes": ["HSE06's band edges were sought on its k-mesh, at points where the ground state's bands lie at or near their edges, and where its own levels pointed to a narrower gap. So a place that symmetry doesn't fix is usually taken from those bands, and is only rough.", "Coordinates of k are in the reciprocal axes of the conventional cell."], "values": {"band_gap_eV": 3.62, "gap_type": "indirect", "valence_top_at": "Γ", "conduction_bottom_at": "zone-boundary point k = (−0.5, 0.5, 0.5)", "least_direct_gap_eV": 3.93, "least_direct_gap_at": "near k = (0.05, −0.03, 0.08)", "band_gap_with_spin_orbit_eV": 3.6}, "structure": {"cell": {"a": 5.971, "b": 8.079, "c": 13.579, "alpha": 92.78, "beta": 94.7, "gamma": 102.02}, "sites": [["Ag", "1a", 0, 0, 0], ["Ag", "1d", 0.5, 0, 0], ["C", "2i", -0.004, 0.0983, 0.3647], ["C", "2i", 0.0122, 0.8152, 0.5454], ["C", "2i", 0.1728, 0.3722, 0.6049], ["C", "2i", 0.1876, 0.2769, 0.5092], ["C", "2i", 0.1937, 0.4656, 0.2361], ["C", "2i", 0.2092, 0.1015, 0.3292], ["C", "2i", 0.2757, 0.4638, 0.9039], ["C", "2i", 0.2953, 0.6244, 0.9478], ["C", "2i", 0.3988, 0.2763, 0.4723], ["C", "2i", 0.3668, 0.2729, 0.1248], ["C", "2i", 0.3741, 0.433, 0.172], ["C", "2i", 0.4108, 0.189, 0.3828], ["C", "2i", 0.4434, 0.4354, 0.8444], ["O", "2i", 0.0287, 0.8593, 0.1949], ["O", "2i", 0.4522, 0.9636, 0.2144], ["N", "2i", 0.1838, 0.1342, 0.1318], ["N", "2i", 0.4699, 0.7521, 0.9341], ["H", "2i", 0.0674, 0.4668, 0.5937], ["H", "2i", 0.0338, 0.3716, 0.2195], ["H", "2i", 0.1597, 0.9721, 0.6777], ["H", "2i", 0.1763, 0.8217, 0.5153], ["H", "2i", 0.1342, 0.3614, 0.9157], ["H", "2i", 0.1616, 0.5923, 0.2268], ["H", "2i", 0.0933, 0.2874, 0.6586], ["H", "2i", 0.1719, 0.6543, 0.9965], ["H", "2i", 0.25, 0.4592, 0.3144], ["H", "2i", 0.3423, 0.4383, 0.6378], ["H", "2i", 0.4352, 0.3088, 0.8114], ["H", "2i", 0.4258, 0.8101, 0.6464], ["H", "2i", 0.5555, 0.3462, 0.5141], ["S", "2i", 0.2242, 0.0009, 0.2125]], "relaxed_in": "r²SCAN+rVV10", "starting_structure": "a measured one from the Crystallography Open Database"}, "ground_state": {"method": "r²SCAN+rVV10", "program": "dft", "energy_above_hull_meV_per_atom": 230, "band_gap_eV": 2.62, "magnetic_order": "none"}, "notes_on_the_results": {"notes": ["The gap with spin–orbit coupling is HSE06's, less the 0.02 eV that the coupling takes from the gap in r²SCAN on this structure.", "The remaining notes are on the crystal's structure and ground state.", "Its volume ends 8% smaller than in the measured structure from which it began. The calculation leaves out thermal and zero-point expansion."]}, "run_times": {"this_property": ["HSE06 single point with band energies (64 atoms, 18 k-points, bands at 7 k-points): 53 s on 32 vCPUs (AMD EPYC).", "r²SCAN single point, 2 runs (64 atoms): 12 s (18 k-points) and 27 s (80 k-points) on 16 vCPUs (AMD EPYC).", "r²SCAN single point with band energies, 2 runs (64 atoms, 18 k-points): 27 s (bands at 52 k-points) and 39 s (bands at 88 k-points) on 16 vCPUs (AMD EPYC).", "r²SCAN+SOC single point with band energies (64 atoms, 18 k-points, with a search for the band edges over many further k-points): 53 s on 16 vCPUs (AMD EPYC).", "Together these used 70 vCPU-minutes.", "Of these, the runs added for a study of the band edges with spin–orbit coupling (methods run: r²SCAN, r²SCAN+SOC) used 42 vCPU-minutes.", "A calculation may also rest on runs that weren't added for it."]}}